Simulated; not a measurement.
{"formula": "Sc2Se3", "space_group": "Fddd", "property": "point defect", "of": {"defect": "Dy on Sc's site", "site": ["Sc", "16g", 0.125, 0.125, 0.3762]}, "method": {"name": "HSE06 supercell at one k-point, with the atoms held where r²SCAN left them after a search in PBEsol, and corrected for its size, with the 4f electrons of Dy held in the core, as many as Dy³⁺ has", "program": "VASP 6.6.1, with our DFT code for the band gap and the permittivities, and pydefect 0.10.1 for the correction", "known_error": "This sort of defect wasn't checked systematically, but donors' levels deeper than 0.1 eV were 0.3 eV from measured ones on average, and anion vacancies' 0.5 eV; any level at which the 4f shell of Dy gains or loses an electron is missing, and so is any charge that needs one."}, "notes": ["VASP then ran HSE06 on one of the defect's structures and on the perfect cell, with the atoms held. Those are the states that were stable in r²SCAN or might become so, and the hybrid hasn't tested any other charge. The valence-band top is the perfect cell's highest level, moved by r²SCAN's step from its k-point to the true top, and the gap of 1.5 eV is HSE06's by our DFT code.", "The 4f electrons of Dy are held in the core, so any band edge, level or trapping that they would bring is left out.", "An electron that might trap itself beside it wasn't sought. Only the nearest neighbours are listed, so longer bonds may be left out."], "structure": {"origin_choice": 2, "cell": {"a": 7.724, "b": 10.88, "c": 23.077}, "sites": [["Sc", "16g", 0.125, 0.125, 0.042], ["Sc", "16g", 0.125, 0.125, 0.3762], ["Se", "16e", 0.3704, 0.125, 0.125], ["Se", "32h", 0.1198, 0.3722, 0.2066]], "relaxed_in": "r²SCAN", "starting_structure": "a calculated one from the Materials Project"}, "values": {"host_band_gap_eV": 1.46, "stable_charges": [0], "transition_levels": []}, "ground_state": {"method": "r²SCAN", "program": "our DFT code", "energy_above_hull_meV_per_atom": 0, "magnetic_order": "none"}, "notes_on_the_results": {"notes": ["Charges from +2 to −2 were calculated, in a supercell of 60 atoms whose images lie 10.9 Å apart. There, at one mean-value k-point, away from Γ, VASP relaxed 14 defect structures with PBEsol, and then, with r²SCAN, the best at each charge that the defect held. A relaxation stops, often at its first step in the second functional, once it is predicted to gain under 4 meV more in the first or 8 meV in the second, and that gain is counted. One that runs out of steps may have up to 50 meV left. The size correction (after Kumagai and Oba) uses a static permittivity of 21 to 22 by axis. Of two sites it is on the one that is lowest at a charge of 0, by 0.10 eV in PBEsol. Its other charges were started only there, and on another site its levels may differ.", "The defect is neutral at every Fermi level, with no level found in the gap. No positive state was found to be stable in the gap. No negative state was found to be stable in the gap.", "Counting from the valence-band top, the study from r²SCAN's energies, in the same gap, has no level in the gap.", "At a charge of 0, it has 6 Se at 2.78 to 2.82 Å, where Sc had 6 Se at 2.69 to 2.72 Å.", "The remaining notes are on the crystal's structure and ground state.", "At its size, the gap in r²SCAN is typically 20 to 40% too narrow, by our tests, and can be under half the real one."]}, "run_times": {"this_property": ["Our DFT code, r²SCAN single point (20 atoms, 25 k-points): 17 s on 4 vCPUs (Intel Xeon Platinum 8488C).", "Our DFT code, HSE06 single point (20 atoms, 32 k-points): 48 min on 32 vCPUs (AMD EPYC).", "Our DFT code, r²SCAN single point with band energies (20 atoms, 63 k-points, bands at 4 k-points): 27 s on 4 vCPUs (AMD EPYC).", "Our DFT code, r²SCAN DFPT Γ-point phonons, permittivity and Born charges with their ground state (20 atoms, 48 k-points, further k-points of its own for the field's response): 8 s on one H100 GPU.", "pydefect, finite-size charge corrections, 13 runs: 3 to 4 s each on 4 vCPUs (AMD EPYC), summing to 40 s.", "Its runs, timed or not, include those on the perfect crystal, and the semilocal search for the defect's structures."]}}